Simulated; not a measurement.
{"material": "amorphous Ga₀.₉Zr₀.₁O₁.₅₅ on monolayer WS₂", "family": "amorphous insulators on monolayer channels", "design": {"channel": "WS2", "host": "Ga", "guest": "Zr", "share": 0.1, "nitrogen": 0}, "what": "one periodic stack of amorphous Ga₀.₉Zr₀.₁O₁.₅₅ and monolayer WS₂, with two interfaces", "formula": "Ga46W12Zr5H8O83S24", "method": "A stack is periodic, with one perfect trigonal prismatic sheet of 12 formula units between the two faces of a film of the insulator. The film was melted and quenched alone by the learned potential PET-MAD, with every mass set to 25 u, and four hydrogens on each face, which extra anions balance (two H₂O in an oxide). Restraints kept it within 21 Å, the anions apart, and each hydrogen on an anion near its face. That potential, with D3's dispersion, laid the sheet on the film and set the stack's height. Then r²SCAN+rVV10 relaxed its atoms for up to about eight steps at Γ, and r²SCAN at one other k-point lined up the sheet and the film's middle by the potentials at their atoms. The insulator's edges are medians over 6 cells of the glass alone, which PET-MAD quenched and r²SCAN relaxed. They are from PBE0 with 1/ε∞ of exact exchange, in one snapshot of PET-MAD's zero-point and 300 K vibrations. The sheet is cut from the 2H crystal, as r²SCAN+rVV10 relaxes that. Its edges are the free sheet's in HSE06, each moved as spin–orbit coupling moves r²SCAN's. The code is our DFT code, but for the crystal, the spin–orbit shifts and the glass's ε∞, which are VASP's.", "check_against_measurements": {"summary": "This method failed its check, against 20 barriers for holes by photoemission on MoS₂ and WS₂ of one or more layers. A change of insulator was 1.31 eV off (root mean square), where 0.5 was allowed and predicting no change gives 1.28. The values were 1.0 eV off, and the worst, one each of TiO₂ and ZnO, 2.5 eV. Three changes of channel on silica were 0.95 eV off, against 0.57. Six conduction edges by internal photoemission were from 0.4 eV too low to 1.4 eV too high. These figures are from before hydrogen was tethered to the anions in the melt. The channel's gap, which the barrier for electrons subtracts, is unchecked, as are the density, the permittivity and the bonds.", "properties": {}}, "caveats": ["The barriers rest on the dipoles of the film's faces, which the potential and the assumed amount of hydrogen set, and the standard errors leave that out. The potential feels no long-range field, and nothing keeps a film unpolarised. So a stack's barriers are for the film's middle, between faces whose own can differ by 2 eV. An insulator that is grown on a sheet may meet it quite differently, and its screening of the sheet's gap isn't included.", "A stack has a gap if r²SCAN gives it over 0.3 eV at its one k-point. The others are averaged in, and the mean is unsound if they are the majority.", "By our own rule, a cell is partly crystallised if its cations' strongest Bragg peak is over half a perfect crystal's. Glassy ones have 0.15 to 0.4 of it, and some lie between.", "The hybrid's gaps of these glasses can miss those of real films by about 2 eV either way. Silica's is 9.9 eV against a measured 8.9 (Afanas'ev and Stesmans, 2000).", "The quick quench leaves defects in some films, such as molecules of water, or silicon with under four anions."], "this_stack": {"electron_barrier_ev": -0.182, "hole_barrier_ev": 3.016, "r2scan_gap_at_one_k_point_ev": 2.08}, "mean_of_all_stacks": {"electron_barrier_ev": -0.029, "hole_barrier_ev": 2.863, "percent_with_a_gap": 100.0}, "partly_crystallised": false, "strongest_bragg_peak_of_the_cations": 0.201, "closest_pair_across_without_hydrogen": {"atoms": "S–O", "angstrom": 3.04}, "hydrogens_on_no_anion": 0, "oxygens_with_two_or_more_hydrogens": 1, "quench_ps": 15.0, "structure_from_learned_potential": {"lattice_angstrom": [[10.97, 0.0, 0.0], [-5.485, 9.5, 0.0], [0.0, 0.0, 26.005]], "sites_fractional": [["W", 0.1734, 0.6701, 0.0624], ["S", 0.8401, 0.3377, 0.0017], ["S", 0.8419, 0.338, 0.121], ["W", 0.339, 0.0028, 0.0619], ["S", 0.007, 0.6703, 0.0027], ["S", 0.0064, 0.6706, 0.1226], ["W", 0.1737, 0.1709, 0.0621], ["S", 0.8396, 0.8374, 0.0027], ["S", 0.8404, 0.8377, 0.1225], ["W", 0.3402, 0.5041, 0.0619], ["S", 0.0066, 0.1697, 0.002], ["S", 0.0069, 0.171, 0.1221], ["W", 0.5064, 0.837, 0.0621], ["S", 0.1739, 0.5044, 0.0017], ["S", 0.1733, 0.5033, 0.1222], ["W", 0.5066, 0.3383, 0.0618], ["S", 0.1731, 0.0038, 0.0023], ["S", 0.1732, 0.0041, 0.1223], ["W", 0.6732, 0.6707, 0.0624], ["S", 0.34, 0.3375, 0.0017], ["S", 0.3403, 0.3379, 0.1222], ["W", 0.8397, 0.004, 0.0624], ["S", 0.5071, 0.6707, 0.0019], ["S", 0.5067, 0.671, 0.1222], ["W", 0.6735, 0.1704, 0.0616], ["S", 0.3395, 0.8364, 0.0021], ["S", 0.34, 0.8375, 0.1223], ["W", 0.8405, 0.5044, 0.0621], ["S", 0.5065, 0.1707, 0.0019], ["S", 0.5052, 0.1705, 0.121], ["W", 0.0066, 0.837, 0.0625], ["S", 0.6743, 0.505, 0.0021], ["S", 0.6739, 0.504, 0.1223], ["W", 0.0077, 0.3372, 0.0616], ["S", 0.6732, 0.0036, 0.002], ["S", 0.673, 0.0049, 0.1222], ["O", 0.0472, 0.4271, 0.3542], ["Ga", 0.5431, 0.6401, 0.4982], ["O", 0.2126, 0.6999, 0.2907], ["O", 0.7348, 0.6615, 0.4761], ["Ga", 0.4182, 0.1381, 0.6971], ["Ga", 0.3715, 0.4356, 0.8079], ["Ga", 0.2205, 0.7954, 0.3608], ["O", 0.1952, 0.8128, 0.53], ["O", 0.3489, 0.506, 0.2907], ["Ga", 0.0314, 0.5576, 0.3059], ["O", 0.4598, 0.4412, 0.4947], ["Ga", 0.5793, 0.6508, 0.7339], ["Ga", 0.1838, 0.261, 0.5416], ["O", 0.5767, 0.3166, 0.6989], ["O", 0.3102, 0.0263, 0.6374], ["O", 0.1309, 0.8989, 0.3319], ["O", 0.8349, 0.7783, 0.8313], ["Ga", 0.3655, 0.8075, 0.5274], ["O", 0.3098, 0.2604, 0.8299], ["Ga", 0.6395, 0.3202, 0.3786], ["Ga", 0.4792, 0.8808, 0.7306], ["O", 0.5122, 0.5658, 0.6698], ["O", 0.8241, 0.4538, 0.7847], ["O", 0.1707, 0.6516, 0.8057], ["O", 0.8441, 0.8546, 0.3716], ["O", 0.6461, 0.2223, 0.3209], ["Ga", 0.0371, 0.9431, 0.3824], ["O", 0.0441, 0.3002, 0.5635], ["O", 0.5609, 0.8275, 0.6711], ["O", 0.8095, 0.9388, 0.507], ["O", 0.404, 0.8842, 0.7996], ["O", 0.6392, 0.6436, 0.3283], ["Zr", 0.8761, 0.0696, 0.5651], ["O", 0.7256, 0.0614, 0.6045], ["O", 0.8019, 0.3262, 0.4115], ["O", 0.9908, 0.291, 0.7855], ["Ga", 0.3638, 0.6739, 0.3074], ["O", 0.8292, 0.8824, 0.619], ["Ga", 0.7947, 0.1589, 0.4336], ["O", 0.2932, 0.455, 0.748], ["O", 0.0881, 0.443, 0.459], ["Ga", 0.7517, 0.8994, 0.6783], ["O", 0.0806, 0.7386, 0.6297], ["O", 0.2919, 0.8, 0.7071], ["O", 0.6287, 0.3406, 0.5063], ["O", 0.1102, 0.2273, 0.2901], ["Ga", 0.2742, 0.8436, 0.6415], ["Ga", 0.7527, 0.4972, 0.4718], ["O", 0.3353, 0.3135, 0.5833], ["O", 0.6315, 0.0203, 0.4027], ["Zr", 0.3665, 0.2763, 0.4355], ["Ga", 0.2098, 0.9456, 0.4823], ["O", 0.2948, 0.2315, 0.6824], ["O", 0.0383, 0.899, 0.4533], ["Ga", 0.9836, 0.1721, 0.7368], ["Ga", 0.6877, 0.4542, 0.7468], ["Zr", 0.9532, 0.2413, 0.3157], ["O", 0.5729, 0.6832, 0.5683], ["Ga", 0.9819, 0.6573, 0.689], ["Ga", 0.7023, 0.6718, 0.3968], ["O", 0.541, 0.8369, 0.303], ["O", 0.0411, 0.5242, 0.7014], ["Ga", 0.3646, 0.6997, 0.8154], ["Ga", 0.3255, 0.4134, 0.6841], ["O", 0.6858, 0.2467, 0.2204], ["O", 0.2989, 0.422, 0.406], ["Ga", 0.028, 0.6794, 0.5607], ["O", 0.6052, 0.4517, 0.2633], ["Ga", 0.8873, 0.8324, 0.4957], ["O", 0.9333, 0.5407, 0.4835], ["O", 0.3752, 0.5667, 0.8515], ["O", 0.5751, 0.5149, 0.7774], ["Ga", 0.2327, 0.1363, 0.6216], ["O", 0.0025, 0.8183, 0.9058], ["Ga", 0.9826, 0.4942, 0.4142], ["Ga", 0.9662, 0.3902, 0.5166], ["Zr", 0.0103, 0.4742, 0.7773], ["O", 0.0304, 0.6463, 0.3729], ["Ga", 0.7108, 0.1348, 0.6659], ["O", 0.0833, 0.0843, 0.577], ["Ga", 0.5649, 0.2624, 0.2633], ["O", 0.1429, 0.9252, 0.8242], ["O", 0.0517, 0.2585, 0.6735], ["O", 0.5133, 0.7513, 0.7666], ["O", 0.9486, 0.1719, 0.3955], ["Ga", 0.7442, 0.7013, 0.5945], ["Ga", 0.4526, 0.6772, 0.6262], ["O", 0.7742, 0.7874, 0.7256], ["Ga", 0.7256, 0.8567, 0.3064], ["O", 0.5009, 0.1897, 0.4234], ["Ga", 0.7531, 0.634, 0.2697], ["O", 0.2698, 0.5142, 0.6362], ["O", 0.4737, 0.3464, 0.363], ["O", 0.7762, 0.0518, 0.3083], ["O", 0.542, 0.0586, 0.699], ["O", 0.7261, 0.5112, 0.4015], ["O", 0.7906, 0.8062, 0.2509], ["Ga", 0.2251, 0.8466, 0.7747], ["Ga", 0.2998, 0.0763, 0.3277], ["O", 0.4037, 0.9803, 0.3457], ["O", 0.9271, 0.6426, 0.2755], ["O", 0.3759, 0.6655, 0.494], ["O", 0.542, 0.238, 0.5937], ["Zr", 0.0537, 0.4164, 0.6387], ["O", 0.1675, 0.2229, 0.4737], ["O", 0.2146, 0.1183, 0.386], ["O", 0.0353, 0.047, 0.7622], ["Ga", 0.5167, 0.3831, 0.5561], ["Ga", 0.1128, 0.3099, 0.4243], ["Ga", 0.4785, 0.4639, 0.3121], ["O", 0.9083, 0.749, 0.5539], ["Ga", 0.6925, 0.3893, 0.6402], ["O", 0.7994, 0.0658, 0.7107], ["Ga", 0.9303, 0.8499, 0.7717], ["Ga", 0.3581, 0.607, 0.4246], ["O", 0.8338, 0.1998, 0.5024], ["O", 0.0022, 0.5049, 0.5739], ["O", 0.6783, 0.5113, 0.5921], ["O", 0.3705, 0.7848, 0.597], ["Ga", 0.5931, 0.0213, 0.329], ["O", 0.3245, 0.7002, 0.3763], ["O", 0.2764, 0.8788, 0.4307], ["O", 0.5531, 0.6814, 0.427], ["O", 0.4946, 0.9884, 0.5014], ["Ga", 0.4651, 0.0059, 0.4252], ["O", 0.3054, 0.0441, 0.7509], ["O", 0.0368, 0.7766, 0.7432], ["O", 0.9386, 0.388, 0.2659], ["O", 0.3384, 0.1263, 0.5026], ["Ga", 0.2148, 0.1055, 0.7939], ["O", 0.7915, 0.556, 0.6849], ["O", 0.3763, 0.1775, 0.271], ["O", 0.8175, 0.321, 0.6475], ["Ga", 0.5204, 0.1532, 0.53], ["H", 0.1984, 0.3167, 0.2853], ["H", 0.6588, 0.2328, 0.1848], ["H", 0.9926, 0.7419, 0.2833], ["H", 0.8566, 0.358, 0.2429], ["H", 0.7408, 0.701, 0.8255], ["H", 0.9964, 0.8837, 0.9288], ["H", 0.1084, 0.8933, 0.86], ["H", 0.9227, 0.7893, 0.881]]}, "structure_after_r2scan": {"lattice_angstrom": [[10.97, 0.0, 0.0], [-5.485, 9.5, 0.0], [0.0, 0.0, 26.005]], "sites_fractional": [["W", 0.1819, 0.7017, 0.069], ["S", 0.849, 0.3692, 0.008], ["S", 0.8507, 0.3703, 0.128], ["W", 0.3474, 0.0344, 0.0681], ["S", 0.0159, 0.7015, 0.0086], ["S", 0.0151, 0.7023, 0.1293], ["W", 0.1822, 0.2023, 0.0686], ["S", 0.8481, 0.8688, 0.0083], ["S", 0.849, 0.8694, 0.1288], ["W", 0.3487, 0.5355, 0.0687], ["S", 0.0157, 0.2021, 0.008], ["S", 0.0154, 0.2023, 0.1289], ["W", 0.515, 0.8685, 0.0685], ["S", 0.1827, 0.5361, 0.0082], ["S", 0.182, 0.535, 0.1292], ["W", 0.515, 0.3698, 0.0683], ["S", 0.1813, 0.0354, 0.0081], ["S", 0.1816, 0.0351, 0.1289], ["W", 0.682, 0.7025, 0.0687], ["S", 0.3483, 0.3692, 0.008], ["S", 0.3486, 0.3689, 0.1291], ["W", 0.8488, 0.0357, 0.0684], ["S", 0.5152, 0.702, 0.0083], ["S", 0.5153, 0.7023, 0.1292], ["W", 0.6819, 0.2022, 0.0682], ["S", 0.3479, 0.8676, 0.0081], ["S", 0.3488, 0.8692, 0.129], ["W", 0.849, 0.5361, 0.0685], ["S", 0.5148, 0.2024, 0.008], ["S", 0.5122, 0.2018, 0.1276], ["W", 0.0151, 0.8684, 0.0686], ["S", 0.6824, 0.5363, 0.0081], ["S", 0.6823, 0.536, 0.1291], ["W", 0.0162, 0.3691, 0.0683], ["S", 0.6817, 0.0353, 0.0081], ["S", 0.682, 0.0348, 0.1285], ["O", 0.0442, 0.4158, 0.3531], ["Ga", 0.5409, 0.6324, 0.4965], ["O", 0.21, 0.6896, 0.2892], ["O", 0.7316, 0.6529, 0.4754], ["Ga", 0.4154, 0.1303, 0.6945], ["Ga", 0.3698, 0.4293, 0.8053], ["Ga", 0.2189, 0.7859, 0.3591], ["O", 0.1923, 0.8032, 0.5283], ["O", 0.3489, 0.4973, 0.288], ["Ga", 0.0289, 0.5476, 0.3044], ["O", 0.4568, 0.4337, 0.4932], ["Ga", 0.5781, 0.6444, 0.7324], ["Ga", 0.1794, 0.2514, 0.5395], ["O", 0.5742, 0.3085, 0.6967], ["O", 0.3063, 0.0174, 0.6351], ["O", 0.1284, 0.8899, 0.3309], ["O", 0.8351, 0.771, 0.8302], ["Ga", 0.3629, 0.7987, 0.5258], ["O", 0.3064, 0.253, 0.8265], ["Ga", 0.6377, 0.3122, 0.3784], ["Ga", 0.4776, 0.8744, 0.7285], ["O", 0.5115, 0.5598, 0.668], ["O", 0.8215, 0.4483, 0.7816], ["O", 0.1694, 0.6461, 0.8036], ["O", 0.8422, 0.8458, 0.3706], ["O", 0.6423, 0.2121, 0.3212], ["Ga", 0.0345, 0.9346, 0.3814], ["O", 0.04, 0.2902, 0.562], ["O", 0.5596, 0.8211, 0.669], ["O", 0.8086, 0.9317, 0.5047], ["O", 0.4021, 0.8788, 0.7973], ["O", 0.637, 0.6348, 0.3265], ["Zr", 0.8724, 0.0607, 0.5634], ["O", 0.7214, 0.0563, 0.601], ["O", 0.7998, 0.3162, 0.4101], ["O", 0.9883, 0.2842, 0.7824], ["Ga", 0.3612, 0.6637, 0.3051], ["O", 0.8245, 0.8747, 0.6174], ["Ga", 0.7923, 0.1481, 0.4319], ["O", 0.2903, 0.4465, 0.7453], ["O", 0.0856, 0.4341, 0.4575], ["Ga", 0.7501, 0.8916, 0.6775], ["O", 0.0782, 0.7278, 0.6282], ["O", 0.2902, 0.7917, 0.7051], ["O", 0.6244, 0.332, 0.5042], ["O", 0.1107, 0.2208, 0.2895], ["Ga", 0.2716, 0.8354, 0.6397], ["Ga", 0.7501, 0.49, 0.4709], ["O", 0.3313, 0.3042, 0.5813], ["O", 0.6283, 0.011, 0.401], ["Zr", 0.3637, 0.2677, 0.4345], ["Ga", 0.2072, 0.936, 0.4806], ["O", 0.2937, 0.224, 0.6803], ["O", 0.0357, 0.8889, 0.4519], ["Ga", 0.9806, 0.165, 0.7338], ["Ga", 0.6845, 0.4474, 0.744], ["Zr", 0.9505, 0.2305, 0.314], ["O", 0.5709, 0.6763, 0.5666], ["Ga", 0.9791, 0.647, 0.6875], ["Ga", 0.701, 0.6634, 0.3951], ["O", 0.5377, 0.8274, 0.3011], ["O", 0.0376, 0.5139, 0.7005], ["Ga", 0.3628, 0.6945, 0.8131], ["Ga", 0.3248, 0.4063, 0.6816], ["O", 0.683, 0.2233, 0.2239], ["O", 0.2969, 0.4136, 0.4041], ["Ga", 0.0253, 0.6703, 0.5592], ["O", 0.6063, 0.4413, 0.2632], ["Ga", 0.8851, 0.8238, 0.4946], ["O", 0.9301, 0.5318, 0.4821], ["O", 0.3731, 0.5605, 0.8486], ["O", 0.5721, 0.507, 0.7754], ["Ga", 0.2286, 0.1277, 0.6196], ["O", 0.0069, 0.8344, 0.907], ["Ga", 0.9794, 0.4848, 0.4128], ["Ga", 0.9637, 0.3808, 0.5151], ["Zr", 0.0073, 0.4674, 0.777], ["O", 0.0297, 0.6364, 0.3712], ["Ga", 0.7069, 0.1263, 0.663], ["O", 0.0795, 0.0746, 0.5749], ["Ga", 0.5637, 0.2522, 0.2629], ["O", 0.1361, 0.9178, 0.8211], ["O", 0.0484, 0.2474, 0.6699], ["O", 0.5114, 0.7449, 0.7645], ["O", 0.9466, 0.1619, 0.3938], ["Ga", 0.7411, 0.6928, 0.5936], ["Ga", 0.451, 0.6703, 0.6244], ["O", 0.7728, 0.7796, 0.7245], ["Ga", 0.7209, 0.8465, 0.3042], ["O", 0.4972, 0.1797, 0.4221], ["Ga", 0.752, 0.6245, 0.2684], ["O", 0.2677, 0.5064, 0.6342], ["O", 0.4749, 0.3426, 0.3636], ["O", 0.7736, 0.0412, 0.3075], ["O", 0.5388, 0.051, 0.6966], ["O", 0.7282, 0.5048, 0.4002], ["O", 0.7917, 0.7978, 0.2501], ["Ga", 0.2226, 0.8396, 0.7725], ["Ga", 0.2966, 0.0667, 0.3268], ["O", 0.4005, 0.9703, 0.3438], ["O", 0.9258, 0.6338, 0.2742], ["O", 0.3741, 0.658, 0.4921], ["O", 0.5389, 0.229, 0.5918], ["Zr", 0.051, 0.4083, 0.6372], ["O", 0.165, 0.2155, 0.4716], ["O", 0.2125, 0.1099, 0.3849], ["O", 0.0319, 0.0392, 0.7587], ["Ga", 0.5127, 0.3742, 0.5543], ["Ga", 0.1106, 0.3027, 0.4218], ["Ga", 0.4764, 0.4533, 0.3106], ["O", 0.9055, 0.7402, 0.553], ["Ga", 0.6895, 0.3808, 0.6378], ["O", 0.7959, 0.059, 0.7084], ["Ga", 0.9298, 0.8418, 0.7706], ["Ga", 0.3564, 0.5982, 0.4228], ["O", 0.831, 0.1908, 0.5005], ["O", 0.0024, 0.4968, 0.5721], ["O", 0.6743, 0.5027, 0.59], ["O", 0.3685, 0.7773, 0.5953], ["Ga", 0.5905, 0.012, 0.3274], ["O", 0.3236, 0.6913, 0.3742], ["O", 0.2737, 0.8692, 0.429], ["O", 0.551, 0.6719, 0.425], ["O", 0.4909, 0.9795, 0.4999], ["Ga", 0.4623, 0.9969, 0.4236], ["O", 0.3026, 0.0359, 0.7484], ["O", 0.0346, 0.7678, 0.7409], ["O", 0.936, 0.3782, 0.2651], ["O", 0.3347, 0.1168, 0.501], ["Ga", 0.2111, 0.0987, 0.7902], ["O", 0.7888, 0.5487, 0.6821], ["O", 0.376, 0.1743, 0.2717], ["O", 0.8151, 0.3134, 0.6453], ["Ga", 0.5176, 0.145, 0.5281], ["H", 0.1977, 0.3103, 0.2828], ["H", 0.6616, 0.2092, 0.1879], ["H", 0.9923, 0.7339, 0.2804], ["H", 0.8518, 0.3434, 0.2427], ["H", 0.741, 0.6928, 0.8255], ["H", 0.0088, 0.911, 0.9258], ["H", 0.1062, 0.8928, 0.8578], ["H", 0.9242, 0.799, 0.8836]]}, "definitions": "The barrier for holes is the channel's valence edge less the insulator's, and that for electrons is the insulator's conduction edge less the channel's. By our own rule, the glass's valence edge passes over one filled level for every 20 anions, which in oxides usually puts it 0.2 to 0.7 eV under the highest, and with nitrogen can put it further. Its conduction edge passes over up to as many empty levels that are spread over fewer than ten atoms.", "run_times": ["r²SCAN and HSE06 on the channel in our DFT code, 2 runs (3 to 12 atoms): 22 to 28 s each on 16 vCPUs (AMD EPYC, Intel Xeon).", "melt, quench and vibrations of the glass with PET-MAD, 6 runs (120 atoms): 2,066 to 2,532 s each on 4 vCPUs (AMD EPYC).", "r²SCAN relaxation of the glass in our DFT code, 6 runs (120 atoms): 149 to 357 s each on 16 vCPUs (AMD EPYC, Intel Xeon).", "levels of the glass in our DFT code, once with HSE06 and twice with dielectric-dependent PBE0, 6 runs (120 atoms): 392 to 522 s each on 16 vCPUs (AMD EPYC).", "melt and quench of the film with PET-MAD, 16 runs (142 atoms): 2,165 to 2,818 s each on 4 vCPUs (AMD EPYC).", "relaxation of the sheet on the film with PET-MAD and D3, 16 runs (178 atoms): 409 to 990 s each on 4 vCPUs (AMD EPYC).", "r²SCAN+rVV10 relaxation of the stack in our DFT code, 16 runs (178 atoms): 64 to 151 s each on 16 vCPUs (AMD EPYC, Intel Xeon)."]}